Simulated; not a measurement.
{"formula": "AgHg2Br5", "space_group": "Cm", "property": "spin–orbit splittings at the band edges", "method": {"name": "r²SCAN with spin–orbit coupling", "program": "dft", "known_error": "In our tests on 11 semiconductors with no atom heavier than tellurium, r²SCAN's split-off energies were typically 5% under the measured ones (in Carrier and Wei, arXiv:cond-mat/0403409), while its gaps are usually too narrow, and its spin splittings have had only one test against measurement (Sakano et al., arXiv:1205.3005)."}, "notes": ["The bands, and so the gap, were made self-consistent with spin–orbit coupling, with no atom moved.", "Coordinates of k are in the reciprocal axes of the conventional cell.", "The remaining notes are on the crystal's structure and ground state.", "r²SCAN+rVV10 puts Cu's and Ag's filled d levels too high, so such a compound's gap is typically 1 to 2 eV too narrow, and can close."], "caution": "The crystal's structure or ground state is in some doubt; see the notes after the results.", "structure": {"cell": {"a": 12.139, "b": 6.061, "c": 8.487, "beta": 131.05}, "sites": [["Ag", "2a", 0, 0, 0], ["Hg", "2a", 0.185, 0, 0.5668], ["Hg", "2a", 0.6015, 0, 0.7962], ["Br", "2a", 0.1107, 0, 0.7982], ["Br", "2a", 0.2931, 0, 0.3874], ["Br", "2a", 0.4987, 0, 0.9819], ["Br", "2a", 0.7012, 0, 0.6028], ["Br", "2a", 0.8953, 0, 0.1965]], "relaxed_in": "r²SCAN+rVV10", "starting_structure": "a calculated one from the Alexandria database"}, "values": {"r²SCAN_gap_without_the_coupling_eV": 1.25, "r²SCAN_gap_with_the_coupling_eV": 1.23, "valence_top_at": "near k = (0.53, 0.5, −0.04)", "conduction_bottom_at": "Γ", "valence_spin_splitting_meV": 7, "valence_spin_splitting_coefficient_α_eV_Å": 0.11, "conduction_spin_splitting_meV": 0, "conduction_spin_splitting_coefficient_α_eV_Å": "under 0.05"}, "ground_state": {"method": "r²SCAN+rVV10", "program": "dft", "energy_above_hull_meV_per_atom": 46, "magnetic_order": "none"}, "notes_on_the_results": {"notes": ["Without the coupling, neither edge is a threefold level that lies clear of the other bands, so no split-off energy is given.", "Spins at the valence edge: the band's two branches lie 6.7 meV apart. The edge lies 0.032 Å⁻¹ from the zone-boundary point k = (0.5, 0.5, 0), where time reversal makes them meet, and under 1 meV higher than the band there. Near that point they part by 2αk, with a linear coefficient α of 0.11 eV Å roughly along [1 −1 3], under 0.05 roughly along [1 −2 0], and next to nothing at right angles to both. The spins keep mostly to one axis, roughly along [0 2 1]. Their component along it makes up 90% of their squared length, with each direction of k weighted by its splitting squared. The points that are equivalent to it, or nearly, have other axes, and over them all the share is 58%. Rashba's pattern makes up 43% of the spins' squared length, with the same weights.", "Spins at the conduction edge: the band's two branches lie within 1 meV of each other. Near Γ they have no splitting that is linear in k, or one with a coefficient under 0.05 eV Å. The fit gives about 0.018, which is too small to be resolved here.", "The remaining notes are on the crystal's structure and ground state.", "The crystal's relaxation began in space group P1 with 8 atoms in the primitive cell, and ended within 0.03 Å of the higher symmetry of space group Cm.", "The crystal's strongest bonds, judged by their lengths, formed layers before its relaxation, and now form a three-dimensional network."]}, "run_times": {"this_property": ["r²SCAN single point (8 atoms, 48 k-points): 22 s on 4 vCPUs (Intel Xeon).", "r²SCAN single point (8 atoms, 180 k-points): 13 s on 16 vCPUs (Intel Xeon).", "r²SCAN single point with band energies (8 atoms, 48 k-points, bands at 160 k-points): 13 s on 16 vCPUs (Intel Xeon).", "r²SCAN single point with band energies, 2 runs (8 atoms, 48 k-points): 38 s (bands at 15 k-points) and 44 s (bands at 66 k-points) on 4 vCPUs (Intel Xeon).", "r²SCAN+SOC single point with band energies (8 atoms, 48 k-points, with a search for the band edges over many further k-points): 51 s on 16 vCPUs (Intel Xeon).", "Together these used 27 vCPU-minutes."]}}